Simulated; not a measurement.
{"formula": "Li2MnBr6", "space_group": "R-3", "property": "magnetic ground state among collinear orders", "method": {"name": "r²SCAN+U+rVV10 (U = 1.7 eV on Mn)", "program": "dft", "known_error": "On oxides and halides with a U in our tests, it told rightly whether a magnet has a net moment or is an antiferromagnet in 158 of 184, missed measured ordered moments by 0.3 μB on average, and gave an order to 10 of 11 that really have none. Its competing phases and elements may have used any of our builds. Put on one zero, their energies agreed within 0.13 meV per atom in nine of ten, but about one magnetic run in fifty ended in another state."}, "notes": ["The moments are spins alone, and a site's is that within a sphere whose radius is about 0.4 of its atom's shortest bond.", "In our tests on five chlorides and bromides, the gap in r²SCAN with a U was up to 1.5 eV too narrow."], "caution": "Some of these results are doubtful; see the notes after them.", "structure": {"cell": {"a": 6.501, "c": 18.096}, "sites": [["Li", "6c", 0, 0, 0.331], ["Mn", "3a", 0, 0, 0], ["Br", "18f", 0.0069, 0.3135, 0.0801]], "relaxed_in": "r²SCAN+U+rVV10 (U = 1.7 eV on Mn)", "starting_structure": "a calculated one, made by putting other elements into a structure from the Materials Project or the Crystallography Open Database and relaxing it with the learned potential PET-OMat"}, "values": {"magnetic_order": "ferromagnetic", "kind_of_order_is_decided_in_this_method": true, "net_moment_μB_per_formula_unit": 3.0, "magnetisation_T": 0.16, "site_moments_μB": {"Mn": 3.57, "Br": -0.1}, "list_of_orders": [{"order": "parallel spins", "energy_meV_per_magnetic_atom": 0}, {"order": "spins opposed in 1/3 of the Mn–Mn pairs at 6.50 Å and 1/6 at 7.10 Å", "energy_meV_per_magnetic_atom": 3.7}, {"order": "spins opposed in 2/3 of the Mn–Mn pairs at 6.50 Å and 1/3 at 7.10 Å", "energy_meV_per_magnetic_atom": 7.5}, {"order": "spins opposed in none of the Mn–Mn pairs at 6.50 Å and all at 7.10 Å", "energy_meV_per_magnetic_atom": 7.8}]}, "ground_state": {"method": "r²SCAN+U+rVV10", "program": "dft", "energy_above_hull_meV_per_atom": 59}, "notes_on_the_results": {"notes": ["By their coarse meshes of k-points, the list's energies can be several meV off.", "An estimate puts this formula's other structure higher. It rests on a stored DFT result in the DFT code's r²SCAN+U, shifted by a fit to the scale of the DFT code's r²SCAN+U+rVV10. Only the shift depends on a structure that a learned potential relaxed.", "This is the lowest state found from nine collinear starts. The list's distances and energies, per Mn, are from rougher runs with fewer k-points, on the structure relaxed from parallel spins. With the two compared states relaxed and with the full k-points, the best other state of short period (spins opposed in 2/3 of the pairs at 6.50 Å and 1/3 at 7.10 Å) lies 7.3 meV per Mn higher. An order that turns over less often, as with two layers up and two down, or unevenly, as with one spin in four, lies closer to parallel spins, at +3.5 meV per Mn with the full k-points, but isn't counted as the best other state. The list leaves out further states, from +9.4 up."]}}